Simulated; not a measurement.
{"material": "A free film of polar orthorhombic (Pca2₁) ZrO2 with (101) faces, 8 layers of cations thick, at its crystal's own lattice, with 3 × (O replaced by 2 F) on each face of the cell", "series": ["A free film of polar orthorhombic (Pca2₁) ZrO2 with (101) faces, 8 layers of cations thick, at its crystal's own lattice, with both faces ended alike. What changes is the ending.", "A free film of a compound in the phase polar orthorhombic (Pca2₁) with (101) faces, 8 layers of cations thick, at its crystal's own lattice, with 3 × (O replaced by 2 F) on each face of the cell. What changes is the compound.", "A free film of ZrO2 with faces that come from the fluorite cube's {110}, 8 layers of cations thick, at its crystal's own lattice, with 3 × (O replaced by 2 F) on each face of the cell. What changes is the phase and its face.", "A free film of polar orthorhombic (Pca2₁) ZrO2 with (101) faces, 8 layers of cations thick, at its crystal's own lattice, with n × (O replaced by 2 F) on each face of the cell. What changes is the number n."], "method": "Plane-wave PAW DFT in VASP 6.6.1, with static nuclei and a 600 eV cutoff, on a neutral periodic film of Zr16O26F12 with 14 Å of vacuum and a dipole correction. It was cut from the crystal's r²SCAN+rVV10 structure (indexed on a cell of 5.273, 5.062 and 5.085 Å at 90.0°, 90.0° and 90.0°), with a face of 5.062 × 7.325 Å at 90.0°. Energies are on a 2×1 k-mesh that is shifted off Γ. Levels are on a 2×2 one with Γ, which can miss a band's edge, and so are HSE06's energies, as differences from r²SCAN+rVV10's. One-shot HSE06 is HSE06's energy and levels on r²SCAN+rVV10's orbitals, without self-consistency. There is no vibrational energy, substrate or electrode. The learned potential PET-MAD, with an electrostatic term of ours, relaxed 1631 arrangements of a face on 2 cuts of the crystal, with the inside held, and then 76 whole films. It also relaxed 8 starts made from the forms that like films take at another thickness or strain, in a smaller cell or in a like compound. With steps from PET-MAD, r²SCAN+rVV10 relaxed 9 structures, and this is the lowest that keeps the phase. The others ended +0.10, +0.23, +0.38, -0.45, +0.82, +0.83, +0.87 and +0.88 eV from it. No larger cell was searched, and no other phase unless this film or a like one fell into it. Every atom was free, with no symmetry. The other functionals' values are single points on that structure and on its crystal's. By our own marks, a film keeps its phase if at most a twentieth of its middle layers' bonds break, as few are new, and as vectors they lie within 0.35 Å of the crystal's on average. A bond that moves by over 1.2 Å counts as broken.", "known_errors": ["We have no measured energy for this sort of ending.", "The crystals' ionisation energies in HSE06, one-shot or self-consistent, against 9 from photoemission on oxides and GaN: 7% off on average (our mark is 10%), and 3 are too large in size; the changes between them are 71% off (mark 50%), and 24 of 27 go the right way. This missed our marks.", "A search with twice the effort, from another seed, found a lower form, by over 0.02 J/m², in 3 of 34 films with an ending or moved ions that keep their phase. The largest gain was 0.09 J/m², or 8% of their mean surface energy.", "The records give the forms so found, but a film with no such start may have missed as much.", "In PBEsol, Quantum ESPRESSO's energies for each area differ from VASP's by 1.1% on average, in 82 of our bare films.", "On average over the 319 of our bare ZrO2 films that had both, one-shot HSE06 differs from self-consistent HSE06 by 0.2% in the energy for each area, +0.05 eV (+0.6%) in the ionisation energy and +0.12 eV (+2.4%) in the gap."], "doubts": ["Some of these results are doubtful; see the notes after them."], "thickness_at_the_crystal's_density_nm": 1.46, "r²SCAN+rVV10_phase": "Of the 73 bonds that its middle has as cut, it has broken 0, and it has made 0 new. As vectors they lie 0.19 Å from the crystal's. The coordination there is 6.4. So it keeps its phase. It is only metastable, as another film that was found lies 0.45 eV a cell (28 meV per cation) lower in r²SCAN+rVV10, at the same lattice. Of the 81 bonds that that one's middle has as cut, it has broken 6, and it has made 5 new. As vectors they lie 0.53 Å from the crystal's. The coordination there is 6.6. So it has left its phase, as it was cut. Of the compound's crystals that we calculated, each turned and strained to fit, the nearest to its middle is tetragonal (P4₂/nmc), with the atoms a root-mean-square 0.29 Å off, and the next is cubic P-43m (the rhombohedral R3m phase before any strain), at 0.35 Å. That is no close fit.", "energies": {"about": "The film's energy over that of its crystal and the gases, for the area of its two faces, so it's their mean. The cell takes up 12 HF and gives off 6 H2O, as free molecules at 0 K.", "excess_energy_J_per_m2": {"r²SCAN+rVV10": -0.952, "r²SCAN": -1.12, "PBEsol": -0.908, "LDA": -1.011, "one-shot HSE06": -1.005}, "the_compound's_usual_phase": "monoclinic (P2₁/c)", "the_film's_energy_over_that_phase's_crystal_and_the_gases_meV_per_cation": {"r²SCAN+rVV10": -240.7, "r²SCAN": -274.2, "PBEsol": -210.3, "LDA": -252.3, "one-shot HSE06": -228.3}, "its_own_crystal's_part_of_that_meV_per_cation": {"r²SCAN+rVV10": 34.8, "r²SCAN": 50.0, "PBEsol": 52.3, "LDA": 40.1, "one-shot HSE06": 62.4}, "coverage": "8.09 × (O replaced by 2 F) per nm²", "energy_of_the_change_from_the_bare_film_eV": {"for": "each (O replaced by 2 F)", "r²SCAN+rVV10": -2.388, "r²SCAN": -2.331, "PBEsol": -2.076, "LDA": -2.34, "one-shot HSE06": -2.149, "methods_agree_on_the_sign": "yes"}}, "r²SCAN+rVV10_stress": {"about": "The film's stress beyond its crystal's, as the mean of its two faces. It's positive where a face would shrink, and x is along the cell's first axis.", "excess_stress_N_per_m": {"xx": -0.77, "yy": -0.67, "xy": -0.55}}, "r²SCAN+rVV10_polarisation": {"the_crystal's_bound_charge_by_formal_charges": "0.91 e on each face of the cell (39 μC/cm²), positive on the bottom", "cations'_mean_shift_against_the_anions_along_x_y_and_the_normal_A": {"in_the_crystal": [0.0, -0.201, -0.208], "in_the_film's_middle": [-0.01, -0.159, -0.066]}, "about_that_shift": "The film's is the crystal's, plus the mean change in each middle cation's offset from the centre of the 8 anions that are its nearest in the unstrained crystal.", "that_shift_in_the_middle_along_the_crystal's_as_percent_of_it": 55}, "levels_eV": {"the_top's_vacuum_over_the_bottom's": {"r²SCAN+rVV10": 2.56, "r²SCAN": 2.56, "PBEsol": 2.35, "LDA": 2.37}, "about_the_edges": "Against the vacuum beside each face. The film's own edges are its last filled and first empty levels, wherever in the film they lie. The crystal's edges are those of the bulk, placed by the mean potential at the middle layers' cations, so they leave out surface states and confinement.", "the_film's_own_edges": {"r²SCAN+rVV10": {"top": {"ionisation_energy": 9.71, "electron_affinity": 6.5}, "bottom": {"ionisation_energy": 7.16, "electron_affinity": 3.95}, "gap": 3.21}, "one-shot HSE06": {"top": {"ionisation_energy": 10.47, "electron_affinity": 6.01}, "bottom": {"ionisation_energy": 7.91, "electron_affinity": 3.45}, "gap": 4.46}}, "the_crystal's_edges": {"r²SCAN+rVV10": {"top": {"ionisation_energy": 10.13, "electron_affinity": 5.75}, "bottom": {"ionisation_energy": 7.57, "electron_affinity": 3.19}, "gap": 4.38}, "one-shot HSE06": {"top": {"ionisation_energy": 10.88, "electron_affinity": 5.27}, "bottom": {"ionisation_energy": 8.32, "electron_affinity": 2.72}, "gap": 5.6}}, "change_in_the_crystal's_ionisation_energy_from_the_bare_film_as_the_faces'_mean": {"r²SCAN+rVV10": 2.06, "one-shot HSE06": 2.07, "methods_agree_on_the_sign": "yes"}, "a_triplet's_energy_over_this_state_in_r²SCAN+rVV10": "about 4.7. "}, "r²SCAN+rVV10_structure": {"about": "Coordinations are Hoppe's effective ones, with their weighted bond lengths. An anion's charge is Bader's, with its hydrogens'. A face's anions are those down to 1.2 Å under its outer layer of cations.", "space_group_within_0.05_A": "P1", "its_cut_leaves_two_like_faces": false, "the_crystal": {"coordination": 6.8, "bond_A": 2.148, "bader_charge_e": 2.68, "anions": ["4 O on 3 cations at 2.12 Å, -1.33 e", "4 O on 4 cations at 2.19 Å, -1.35 e"]}, "layers_of_cations_from_the_top": {"coordination": [6.4, 6.9, 6.2, 6.5, 6.5, 6.6, 6.9, 5.9], "bond_A": [2.091, 2.14, 2.127, 2.135, 2.137, 2.133, 2.143, 2.069], "bader_charge_e": [2.78, 2.73, 2.68, 2.69, 2.69, 2.69, 2.72, 2.75]}, "each_face's_anions_and_any_foreign_ones_inside": {"top": ["1 F on 1 cation at 1.88 Å, -0.65 e", "5 F on 2 cations at 2.13 Å, -0.74 e", "1 O on 3 cations at 2.11 Å, -1.31 e", "1 O on 4 cations at 2.20 Å, -1.34 e"], "bottom": ["1 F on 1 cation at 1.91 Å, -0.68 e", "4 F on 2 cations at 2.12 Å, -0.74 e", "1 F on 3 cations at 2.28 Å, -0.79 e", "1 O on 3 cations at 2.16 Å, -1.30 e", "1 O on 4 cations at 2.22 Å, -1.36 e"]}, "cell_A": [[5.062, 0.0, 0.0], [0.0, 7.325, 0.0], [0.0, 0.0, 32.0]], "fractional_positions": {"F": "0.3306 0.5216 0.7808; 0.8955 0.6535 0.7315; 0.9474 0.2973 0.7248; 0.4430 0.2373 0.7237; 0.4138 0.7499 0.7136; 0.9547 0.9661 0.6923; 0.4092 0.5326 0.3238; 0.0561 0.8308 0.2920; 0.8123 0.5276 0.2831; 0.5629 0.2455 0.2652; 0.5433 0.8241 0.2642; 0.1121 0.0884 0.2192", "Zr": "0.2470 0.4917 0.7240; 0.7341 0.2223 0.6726; 0.7368 0.7430 0.6721; 0.2662 0.4755 0.6159; 0.2778 0.9987 0.6103; 0.7500 0.7344 0.5612; 0.7411 0.2595 0.5516; 0.2616 0.9897 0.5008; 0.2663 0.5230 0.4965; 0.7329 0.2466 0.4434; 0.7275 0.7797 0.4351; 0.2505 0.5073 0.3889; 0.2667 0.0385 0.3783; 0.7192 0.7549 0.3267; 0.7440 0.3113 0.3243; 0.2898 0.0414 0.2706", "O": "0.5298 0.4724 0.6728; 0.0333 0.5477 0.6636; 0.5247 0.9983 0.6597; 0.0566 0.2136 0.6333; 0.4816 0.7180 0.6150; 0.9610 0.8232 0.6119; 0.5355 0.2614 0.6073; 0.9703 0.4780 0.5717; 0.5357 0.9805 0.5570; 0.0585 0.0892 0.5513; 0.4918 0.5146 0.5493; 0.0619 0.7467 0.5193; 0.4777 0.2381 0.4991; 0.9537 0.3477 0.4917; 0.5311 0.7728 0.4911; 0.9428 0.9996 0.4590; 0.5227 0.4994 0.4416; 0.0582 0.6239 0.4381; 0.4633 0.0271 0.4340; 0.0439 0.2592 0.4007; 0.4622 0.7588 0.3812; 0.5234 0.2875 0.3781; 0.9354 0.8854 0.3742; 0.8965 0.5365 0.3565; 0.5355 0.0220 0.3267; 0.0814 0.1768 0.3150"}}, "notes_on_the_results": {"doubts": ["By formal charges, the crystal's polarisation and any moved ions leave over 11 μC/cm² on each face. So its energy and stress include those of the field and the changed polarisation throughout it, and aren't its faces' own.", "It lies on another cut of the crystal than the one that breaks the fewest bonds, on which it ended higher or left its phase. Its cut leaves part of a rumpled layer on each face, so each of its layers here joins parts of two. Like films may lie on either cut, and a difference between them can be mainly due to that.", "The bare film that its change counts from lies on another cut of the crystal, so that change includes rearranging the film from one cut to the other.", "The bare film that its change counts from is only metastable, 0.24 J/m² over one that has left the phase, in r²SCAN+rVV10.", "No barrier towards the lower film was calculated, so this one may only rest on a shoulder on the way there."]}, "run_times": ["a crystal's r²SCAN+rVV10 relaxation in VASP, with steps from PET-MAD, 10 runs (12 to 24 atoms): 274 to 1,537 s each on 16 vCPUs (AMD EPYC, Intel Xeon).", "a search of the faces with the learned potential PET-MAD, 6 runs (48 to 54 atoms): 233 to 697 s each on 16 vCPUs (AMD EPYC, Intel Xeon).", "a film's r²SCAN+rVV10 relaxation in VASP, with steps from PET-MAD, 18 runs (48 to 54 atoms): 327 to 2,246 s each on 16 vCPUs (AMD EPYC, Intel Xeon).", "relaxations with the learned potential PET-MAD, 7 runs (48 to 54 atoms): 33 to 98 s each on 8 vCPUs (AMD EPYC, Intel Xeon).", "a film's single points in VASP, in r²SCAN+rVV10, r²SCAN, PBEsol and the LDA, with Bader's charges by critic2, 2 runs (48 to 54 atoms): 730 to 1,175 s each on 16 vCPUs (AMD EPYC).", "a film's r²SCAN+rVV10 single point in VASP, as a triplet (54 atoms): 2,057 s on 16 vCPUs (AMD EPYC).", "a film's one-shot HSE06 single point in VASP, after one in r²SCAN+rVV10, 2 runs (48 to 54 atoms): 880 to 2,049 s each on 16 vCPUs (AMD EPYC).", "a crystal's single points in VASP, in r²SCAN+rVV10, r²SCAN, PBEsol and the LDA, with Bader's charges by critic2 (12 atoms): 180 s on 8 vCPUs (AMD EPYC).", "a crystal's one-shot HSE06 single point in VASP, after one in r²SCAN+rVV10, 3 runs (12 atoms): 143 to 197 s each on 8 vCPUs (AMD EPYC, Intel Xeon).", "a crystal's single points in VASP, in r²SCAN+rVV10, r²SCAN, PBEsol and the LDA, with Bader's charges by critic2, 2 runs (12 atoms): 179 to 240 s each on 16 vCPUs (AMD EPYC).", "a film's HSE06 single point in VASP, after one in r²SCAN+rVV10 (48 atoms): 4,817 s on 32 vCPUs (Intel Xeon).", "a crystal's HSE06 single point in VASP, after one in r²SCAN+rVV10 (12 atoms): 1,358 s on 32 vCPUs (AMD EPYC).", "a crystal's r²SCAN+rVV10 relaxation in VASP, with steps from PET-MAD, 2 runs (12 atoms): 330 to 446 s each on 8 vCPUs (Intel Xeon).", "a molecule's r²SCAN+rVV10 relaxation in VASP, and its single points in the other functionals, 2 runs (2 to 3 atoms): 457 to 496 s each on 16 vCPUs (AMD EPYC)."]}